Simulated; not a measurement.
{"formula": "Ru2SbAs3", "space_group": "Pm", "property": "Seebeck coefficient against doping and temperature", "of": {"carriers": "holes"}, "method": {"name": "Boltzmann equation at a constant relaxation time, on HSE06's bands with spin–orbit coupling, as our own script fitted them to its levels and r²SCAN's", "program": "The DFT code and BoltzTraP2 26.3.1", "known_error": "In our tests on 16 doped crystals with gaps under 1 eV in r²SCAN, it missed 66 measured coefficients by 20 μV/K in the median, and nine in ten by under 70."}, "notes": ["BoltzTraP2 interpolated the bands from 628 k-points that symmetry leaves distinct, and misses further points near the edges by about 1 meV.", "The undoped values hang on the gap, and the coefficient above all on the assumption that electrons and holes have the same relaxation time. At 300 K they hold only for a perfect crystal, since a real one's defects can outnumber so few carriers. At 300 K the coefficient can be tens of μV/K off, since the sums count no state over 18 kT from the Fermi level.", "Each mass is that of one parabolic band with as many holes and the same conductivity or Seebeck coefficient. Those are of the holes alone, and count the undoped crystal's own among them.", "The values without an axis are for grains of all orientations side by side. In so low a symmetry the axes are the conductivity's principal ones, which are found anew at each doping and temperature.", "While one sign of carrier conducts, the coefficient depends on how the relaxation time changes with energy, and not on its length. The second set of values has scattering in proportion to the density of states, which in doped crystals missed measurements by more, nearly always falling short, and sometimes had the wrong sign.", "Doping only moves the Fermi level in the static crystal's bands, which is crude at 10²¹ per cm³. Phonon drag and polarons are left out, and whether the crystal can be so doped or so heated isn't calculated."], "caution": "The crystal's structure or ground state is in some doubt; see the notes after the results.", "structure": {"cell": {"a": 5.574, "b": 3.062, "c": 6.343, "beta": 91.31}, "sites": [["Ru", "1a", 0, 0, 0], ["Ru", "1b", 0.4808, 0.5, 0.5174], ["Sb", "1a", 0.8241, 0, 0.3741], ["As", "1a", 0.1773, 0, 0.6515], ["As", "1b", 0.3205, 0.5, 0.1421], ["As", "1b", 0.6666, 0.5, 0.8766]], "relaxed_in": "r²SCAN", "starting_structure": "a calculated one from the Open Quantum Materials Database"}, "values": {"net_doping_per_cm3": [1e+18, 1e+19, 1e+20, 1e+21], "seebeck_coefficient_microvolt_per_K": {"300 K": [451, 263, 114, 56], "600 K": [573, 390, 214, 102], "900 K": [242, 439, 287, 140]}, "seebeck_coefficient_with_scattering_by_density_of_states_microvolt_per_K": {"300 K": [347, 171, 53, -2], "600 K": [467, 280, 109, 12], "900 K": [213, 327, 168, 37]}, "seebeck_coefficient_by_axis_microvolt_per_K": {"best conducting": {"300 K": [449, 261, 114, 56], "600 K": [578, 387, 212, 100], "900 K": [434, 457, 283, 134]}, "second": {"300 K": [450, 262, 113, 59], "600 K": [560, 386, 210, 106], "900 K": [54, 410, 296, 143]}, "third": {"300 K": [460, 271, 118, 52], "600 K": [576, 399, 222, 106], "900 K": [138, 428, 289, 149]}}, "conductivity_over_relaxation_time_1e18_per_ohm_m_s": {"300 K": [0.1, 1.0, 9.0, 56], "600 K": [0.084, 0.82, 7.6, 53], "900 K": [0.25, 0.7, 6.2, 48]}, "conductivity_over_relaxation_time_by_axis_1e18_per_ohm_m_s": {"best conducting": {"300 K": [0.17, 1.7, 15, 92], "600 K": [0.14, 1.3, 12, 85], "900 K": [0.33, 1.1, 10, 76]}, "second": {"300 K": [0.072, 0.7, 6.3, 40], "600 K": [0.059, 0.57, 5.2, 38], "900 K": [0.22, 0.49, 4.3, 35]}, "third": {"300 K": [0.063, 0.62, 5.8, 36], "600 K": [0.056, 0.54, 5.1, 35], "900 K": [0.2, 0.49, 4.3, 33]}}, "undoped_seebeck_coefficient_microvolt_per_K": {"300 K": 489, "600 K": 240, "900 K": 143}, "undoped_seebeck_coefficient_with_scattering_by_density_of_states_microvolt_per_K": {"300 K": 742, "600 K": 307, "900 K": 139}, "undoped_seebeck_coefficient_by_axis_microvolt_per_K": {"best conducting": {"300 K": 876, "600 K": 495, "900 K": 363}, "second": {"300 K": 120, "600 K": -12, "900 K": -61}, "third": {"300 K": 230, "600 K": 116, "900 K": 55}}, "undoped_conductivity_over_relaxation_time_1e18_per_ohm_m_s": {"300 K": 8.2e-06, "600 K": 0.015, "900 K": 0.24}, "undoped_conductivity_over_relaxation_time_by_axis_1e18_per_ohm_m_s": {"best conducting": {"300 K": 1.1e-05, "600 K": 0.019, "900 K": 0.29}, "second": {"300 K": 7.3e-06, "600 K": 0.013, "900 K": 0.22}, "third": {"300 K": 6.2e-06, "600 K": 0.012, "900 K": 0.2}}, "undoped_carriers_of_each_sign_per_cm3": {"300 K": 57000000000000.0, "600 K": 1.2e+17, "900 K": 2.2e+18}, "fermi_level_below_the_valence_band_top_eV": {"300 K": [-0.06, 0.01, 0.1, 0.28], "600 K": [-0.2, -0.08, 0.06, 0.26], "900 K": [-0.3, -0.19, -0.01, 0.22]}, "conductivity_mass_in_electron_masses": {"300 K": [0.28, 0.28, 0.31, 0.5], "600 K": [0.34, 0.34, 0.37, 0.53], "900 K": [0.43, 0.43, 0.45, 0.59]}, "seebeck_mass_in_electron_masses": {"300 K": [0.72, 0.76, 0.91, 1.9], "600 K": [1.0, 1.0, 1.2, 1.9], "900 K": [1.3, 1.4, 1.4, 1.8]}, "highest_power_factor_over_relaxation_time_1e10_W_per_m_K2_s": {"300 K": 18, "600 K": 55, "900 K": 94}, "doping_at_that_power_factor_per_cm3": {"300 K": 1e+21, "600 K": 1e+21, "900 K": 1e+21}, "seebeck_coefficient_at_that_power_factor_microvolt_per_K": {"300 K": 56, "600 K": 102, "900 K": 140}, "with_a_coefficient_of_at_least_100_microvolt_per_K": {"highest_power_factor_over_relaxation_time_1e10_W_per_m_K2_s": {"300 K": 12}, "doping_at_that_power_factor_per_cm3": {"300 K": 1e+20}, "seebeck_coefficient_at_that_power_factor_microvolt_per_K": {"300 K": 101}}, "gap_of_these_bands_eV": 0.64}, "ground_state": {"method": "r²SCAN", "program": "dft", "energy_above_hull_meV_per_atom": 41, "magnetic_order": "none"}, "notes_on_the_results": {"notes": ["The bands are r²SCAN's, corrected by a fit to HSE06's own levels at 78 k-points. Near the edges the fit misses a point that is left out of it by about 9 meV, on average.", "The bands have a gap of 0.64 eV, against a gap of 0.31 eV in r²SCAN with spin–orbit coupling. HSE06 was made self-consistent on a thin k-mesh, which can widen a narrow gap by about 0.05 eV.", "Within 0.3 eV of their top, the valence bands have maxima at a point near k = (0.5, 0.16, −0.5) (2 valleys, in one spin–orbit branch), at the zone-boundary point k = (0, 0.5, 0.5) (one valley, 0.01 eV lower), at the zone-boundary point k = (0.5, 0.5, −0.5) (one valley, 0.03 eV lower), at a point near k = (0.5, 0.15, −0.5) (2 valleys, in one spin–orbit branch, 0.04 eV lower) and further off at other points. Here k is in the reciprocal axes of the conventional cell. Valleys with a barrier of under 15 meV between them count as one. Where the coupling parts the spins, a valley that is named for a point may lie beside it.", "The undoped crystal's own electrons and holes change the coefficient by 10 μV/K or more up to 10¹⁸ per cm³ at 600 K and up to 10¹⁹ at 900 K, and the second set's often at heavier doping and lower temperature too. Those values hang on the gap, and on giving electrons and holes the same relaxation time.", "The highest power factor is sought among the dopings of 10¹⁷ to 10²¹ per cm³ that give the coefficient the carriers' own sign, and leave the Fermi level within 0.5 eV of the gap. At 300, 600 and 900 K it is still rising at one of those limits. At 300 K its coefficient is under 100 μV/K in size, so the carriers' own conduction of heat would leave a poor thermoelectric.", "The remaining notes are on the crystal's structure and ground state.", "In r²SCAN, a gap as narrow as this crystal's is often half the real one, or less."]}, "run_times": {"this_property": ["r²SCAN+SOC single point with band energies, 8 runs (6 atoms, 168 k-points): from 12 s to 45 s (both of those: bands at 150 k-points) on 16 vCPUs, summing to 2.9 min.", "Gaussian-process model of a hybrid's correction to the bands, 4 runs: 3 to 4 s each on 4 vCPUs (AMD EPYC), summing to 13 s.", "HSE06+SOC single point with band energies, 3 runs (6 atoms, 36 k-points, light settings): from 90 s (bands at 19 k-points) to 92 s (bands at 24 k-points) on 16 vCPUs (Intel Xeon), summing to 4.5 min.", "BoltzTraP2, band interpolation and Boltzmann transport (6 atoms, 12 bands, 628 irreducible k-points): 10 s on 4 vCPUs (AMD EPYC).", "BoltzTraP2, band interpolation and search for valleys (6 atoms, 12 bands, 628 irreducible k-points): 6 s on 4 vCPUs (AMD EPYC).", "Together these used 2.0 vCPU-hours."]}}